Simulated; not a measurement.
{"material": "Rh on CdS(10-10)", "family": "semiconductors under one contact", "design": {"semiconductor": "CdS", "face": "(10-10)", "contact": "Rh"}, "name": "Rh on CdS(10-10)", "semiconductor": "CdS", "semiconductor_face": "(10-10)", "contact": "Rh", "contact_structure": "fcc", "contact_space_group": "Fm-3m", "spin": "none, so any magnetic order is left out", "terminating_element": null, "segregated_element": null, "method": "Periodic cells of alternating semiconductor and contact, each with two interfaces and its own orientation of the contact, which takes the strain. The learned potential PET-MAD chose each cell's endings and arrangement. Our DFT code then relaxed all but the semiconductor's middle in r²SCAN (PAW, 480 eV). A barrier joins r²SCAN's Fermi level to the bulk's HSE06 band edges through the electrostatic potential in that middle, with spin–orbit coupling in the valence edge. It and the interface energy are means of the cell's two interfaces. The interface energy is against the bulk semiconductor and the strained contact, whose strain energy is the learned potential's, at the chemical potentials given, which are in the middle of any range that is left free, and against the pure element for any added atoms. That with no reservoir has each cell at the potentials that favour it least, of those that the two crystals allow. A relaxation has settled once its forces are under 0.12 eV/Å and the next step promises under 0.03 eV, or once they are under 0.35 eV/Å and two steps have gained under 0.03 eV.", "check_against_measurements": {"summary": "The calculated electron barriers were compared with 84 published values, for cleanly laid metals and a few silicides on 16 semiconductors, and their difference between two semiconductors under one contact was 0.42 eV off (root mean square), or 0.38 eV without two partly finished cases. Diamond, SiC, GaN and ZnO were then set aside, as their barriers had been 0.6 to 1.2 eV off in separate checks of changing the contact, and on the other eleven it was 0.30 eV off, against 0.58 eV for predicting none, with barriers that were 0.16 eV too low on average, and nearly 0.4 eV on ZnS, ZnTe and CdTe. The difference between two contacts on one III–V crystal was worse than predicting none, and so was that between two nitrides or other such compounds on Si or Ge. On Ge, counting a later comparison, six of the seven contacts that were calculated under 0.35 eV measure 0.49 to 0.60. The ordered alloys, InAs, GaSb, AlSb, AlP, BP, BAs, BeTe, CdSe, the polar faces of CdS, compound contacts on any of these but Si and Ge, hole barriers, interface energies and the effect of changing the face are unchecked.", "properties": {"electron barrier": {"bar": "missed, with an error in a change of 0.42 eV, against a bar of 0.40 and 1.50 for predicting no change, once two partly finished cases are counted", "least_change_taken_as_resolved": "0.45 eV"}}, "failed": {"a barrier's change between two contacts on one III–V crystal": "an error in a change of 0.22 eV, against a bar of 0.40 and 0.17 for predicting no change", "a barrier's change between two nitrides or other such compounds on Si or Ge": "an error in a change of 0.36 eV, against a bar of 0.40 and 0.26 for predicting no change"}}, "notes": ["every interface is clean and at 0 K; the search lets the outer 3 to 4 Å of each crystal mix, which for a reactive metal can take up most or all of the contact, as that may be only 11 Å thick", "the search is short and can miss the lowest arrangement, and the barriers have no image lowering or band bending", "the k-mesh is shifted to leave out the zone's centre, so states at a band's very edge aren't sampled; a negative barrier means that the Fermi level lies in the band, and its size is rough", "VASP supplied the band edges' small steps from the k-mesh to the true extrema, and the spin–orbit shift"], "caution": "Some of these results are doubtful; see the notes after them.", "electron_barrier_eV": -0.04, "hole_barrier_eV": 2.21, "hse06_band_gap_eV": 2.16, "interface_energy_J_per_m2": 1.03, "interface_energy_with_no_reservoir_J_per_m2": 1.38, "values_are": "means over the cells", "cells_without_a_result": 0, "barrier_standard_error_eV": 0.13, "barrier_standard_error_is": "from these cells' scatter", "chemical_potentials_against_the_elements_eV": {"Cd": -0.81, "S": -0.81, "Rh": 0.0}, "cells": [{"contact_face": "(111)", "contact_strains_percent": [3.5, -2.9], "area_angstrom2": 56.5, "formula": "Cd24Rh63S26", "electron_barrier_eV": -0.18, "hole_barrier_eV": 2.34, "interface_energy_J_per_m2": 1.01, "k_mesh": [4, 4, 1], "largest_force_eV_per_angstrom": 0.108, "relaxation_settled": true, "thickest_mixed_layer_angstrom": 0.0, "contact_atoms": 63, "contact_atoms_over_3.6_angstrom_from_the_semiconductors": 45, "structure_from_the_learned_potential": {"lattice_angstrom": [[4.17, 6.778, 0.0], [-4.17, 6.778, 0.0], [-0.703, -5.079, 37.622]], "species": ["Rh", "Rh", "Rh", "Rh", "Rh", "Rh", "Rh", "Rh", "Rh", "Rh", "Rh", "Rh", "Rh", "Rh", "Rh", "Rh", "Rh", "Rh", "S", "S", "S", "Cd", "Cd", "Cd", "Cd", "S", "S", "Cd", "S", "Cd", "S", "Cd", "S", "Cd", "S", "Cd", "S", "Cd", "S", "Cd", "S", "Cd", "S", "Cd", "S", "Cd", "S", "Cd", "S", "Cd", "S", "Cd", "S", "Cd", "S", "Cd", "S", "Cd", "S", "S", "S", "Cd", "Cd", "Cd", "Cd", "S", "S", "S", "Rh", "Rh", "Rh", "Rh", "Rh", "Rh", "Rh", "Rh", "Rh", "Rh", "Rh", "Rh", "Rh", "Rh", "Rh", "Rh", "Rh", "Rh", "Rh", "Rh", "Rh", "Rh", "Rh", "Rh", "Rh", "Rh", "Rh", "Rh", "Rh", "Rh", "Rh", "Rh", "Rh", "Rh", "Rh", "Rh", "Rh", "Rh", "Rh", "Rh", "Rh", "Rh", "Rh", "Rh", "Rh"], "cartesian_positions_angstrom": [[0.005, 11.116, -14.505], [-2.761, 6.591, -14.437], [2.771, 6.592, -14.438], [1.405, 4.319, -14.423], [-1.397, 4.318, -14.424], [0.008, 2.068, -14.42], [0.003, 6.568, -14.402], [1.363, 8.818, -14.389], [-1.359, 8.819, -14.392], [-1.347, 10.374, -12.305], [0.006, 3.626, -12.311], [1.352, 10.372, -12.302], [0.002, 12.7, -12.271], [2.84, 8.15, -12.213], [-2.834, 8.145, -12.208], [-1.404, 5.831, -12.198], [1.411, 5.831, -12.2], [0.003, 8.104, -11.858], [0.0, 11.179, -10.636], [1.67, 7.305, -10.462], [-1.656, 7.303, -10.454], [-1.428, 3.585, -10.032], [1.445, 3.513, -10.03], [2.04, 6.725, -7.91], [-2.033, 6.738, -7.888], [2.035, 4.176, -7.719], [-2.039, 4.189, -7.713], [-0.004, 3.262, -6.509], [-0.002, 0.732, -6.736], [-0.002, 10.147, -6.599], [0.01, 7.604, -6.652], [0.0, 0.003, -4.214], [0.0, 11.004, -4.214], [0.0, 6.781, -4.214], [0.0, 4.226, -4.214], [2.085, 3.392, -3.01], [-2.085, 7.615, -3.01], [-2.085, 3.392, -3.01], [2.085, 7.615, -3.01], [-2.085, 6.781, -0.602], [-2.085, 4.226, -0.602], [2.085, 6.781, -0.602], [2.085, 4.226, -0.602], [0.0, 10.169, 0.602], [0.0, 7.615, 0.602], [0.0, 3.392, 0.602], [0.0, 0.837, 0.602], [0.0, 6.781, 3.01], [0.0, 4.226, 3.01], [0.0, 0.003, 3.01], [0.0, 11.004, 3.01], [-2.085, 3.392, 4.214], [2.085, 7.615, 4.214], [2.085, 3.392, 4.214], [-2.085, 7.615, 4.214], [2.087, 6.723, 6.526], [2.092, 4.191, 6.664], [-2.09, 6.712, 6.592], [-2.092, 4.176, 6.726], [-0.026, 0.828, 7.7], [0.023, 7.585, 7.706], [0.025, 3.375, 7.874], [-0.027, 10.13, 7.892], [0.656, 7.072, 10.043], [3.512, 7.172, 10.049], [0.412, 3.636, 10.481], [-0.406, 10.414, 10.485], [-2.091, 6.541, 10.643], [-2.082, 9.626, 11.862], [-0.671, 11.897, 12.215], [0.666, 5.114, 12.22], [-0.754, 2.802, 12.239], [0.75, 9.58, 12.243], [-2.088, 5.033, 12.293], [-0.736, 7.367, 12.311], [-3.433, 7.366, 12.315], [2.079, 7.336, 12.326], [0.723, 2.141, 14.406], [-0.728, 8.916, 14.41], [2.084, 4.394, 14.417], [2.083, 8.887, 14.441], [3.486, 6.64, 14.437], [0.677, 6.64, 14.436], [-0.688, 4.366, 14.459], [0.678, 11.143, 14.457], [-2.088, 6.622, 14.519], [-3.492, 5.908, 16.628], [-2.09, 3.653, 16.606], [-0.68, 1.409, 16.641], [-0.718, 10.44, 16.628], [0.673, 8.186, 16.65], [2.082, 5.923, 16.616], [-2.09, 8.183, 16.607], [-0.689, 5.908, 16.628], [0.71, 3.664, 16.625], [-0.701, 11.977, 18.843], [0.69, 9.718, 18.821], [2.082, 7.46, 18.791], [-2.092, 9.715, 18.825], [-0.705, 7.46, 18.815], [0.688, 5.202, 18.825], [-3.476, 7.457, 18.814], [-2.084, 5.198, 18.824], [-0.696, 2.944, 18.815], [2.064, 4.471, 20.998], [-0.7, 9.005, 21.038], [0.704, 6.751, 21.007], [0.672, 2.217, 21.015], [-2.099, 6.751, 21.008], [-0.698, 4.475, 21.033], [3.468, 6.737, 21.016], [0.706, 11.25, 20.987], [2.1, 8.996, 21.01]]}, "structure_relaxed_in_r2scan": {"lattice_angstrom": [[4.17, 6.778, 0.0], [-4.17, 6.778, 0.0], [-0.702, -5.053, 37.641]], "species": ["Rh", "Rh", "Rh", "Rh", "Rh", "Rh", "Rh", "Rh", "Rh", "Rh", "Rh", "Rh", "Rh", "Rh", "Rh", "Rh", "Rh", "Rh", "S", "S", "S", "Cd", "Cd", "Cd", "Cd", "S", "S", "Cd", "S", "Cd", "S", "Cd", "S", "Cd", "S", "Cd", "S", "Cd", "S", "Cd", "S", "Cd", "S", "Cd", "S", "Cd", "S", "Cd", "S", "Cd", "S", "Cd", "S", "Cd", "S", "Cd", "S", "Cd", "S", "S", "S", "Cd", "Cd", "Cd", "Cd", "S", "S", "S", "Rh", "Rh", "Rh", "Rh", "Rh", "Rh", "Rh", "Rh", "Rh", "Rh", "Rh", "Rh", "Rh", "Rh", "Rh", "Rh", "Rh", "Rh", "Rh", "Rh", "Rh", "Rh", "Rh", "Rh", "Rh", "Rh", "Rh", "Rh", "Rh", "Rh", "Rh", "Rh", "Rh", "Rh", "Rh", "Rh", "Rh", "Rh", "Rh", "Rh", "Rh", "Rh", "Rh", "Rh", "Rh"], "cartesian_positions_angstrom": [[0.003, 11.116, -14.501], [-2.781, 6.592, -14.449], [2.788, 6.588, -14.455], [1.41, 4.321, -14.423], [-1.401, 4.316, -14.421], [0.002, 2.072, -14.404], [0.006, 6.566, -14.421], [1.361, 8.832, -14.4], [-1.355, 8.83, -14.397], [-1.36, 10.394, -12.273], [0.006, 3.639, -12.272], [1.365, 10.392, -12.275], [0.003, 12.658, -12.272], [2.854, 8.133, -12.213], [-2.846, 8.131, -12.206], [-1.425, 5.853, -12.223], [1.43, 5.85, -12.221], [0.002, 8.09, -11.926], [-0.0, 11.14, -10.596], [1.656, 7.316, -10.471], [-1.646, 7.312, -10.464], [-1.421, 3.582, -10.012], [1.43, 3.517, -10.009], [2.035, 6.742, -7.925], [-2.033, 6.754, -7.908], [2.039, 4.196, -7.683], [-2.041, 4.208, -7.678], [-0.002, 3.27, -6.527], [-0.004, 0.739, -6.721], [0.0, 10.14, -6.624], [0.007, 7.604, -6.635], [0.0, 0.003, -4.214], [0.0, 11.004, -4.214], [0.0, 6.781, -4.214], [0.0, 4.226, -4.214], [2.085, 3.392, -3.01], [-2.085, 7.615, -3.01], [-2.085, 3.392, -3.01], [2.085, 7.615, -3.01], [-2.085, 6.781, -0.602], [-2.085, 4.226, -0.602], [2.085, 6.781, -0.602], [2.085, 4.226, -0.602], [0.0, 10.169, 0.602], [0.0, 7.615, 0.602], [0.0, 3.392, 0.602], [0.0, 0.837, 0.602], [0.0, 6.781, 3.01], [0.0, 4.226, 3.01], [0.0, 0.003, 3.01], [0.0, 11.004, 3.01], [-2.085, 3.392, 4.214], [2.085, 7.615, 4.214], [2.085, 3.392, 4.214], [-2.085, 7.615, 4.214], [2.087, 6.729, 6.544], [2.089, 4.202, 6.643], [-2.087, 6.712, 6.622], [-2.089, 4.18, 6.705], [-0.024, 0.848, 7.666], [0.024, 7.613, 7.669], [0.029, 3.391, 7.895], [-0.029, 10.155, 7.903], [0.666, 7.103, 10.023], [3.5, 7.166, 10.027], [0.426, 3.601, 10.497], [-0.435, 10.382, 10.498], [-2.09, 6.569, 10.589], [-2.088, 9.635, 11.952], [-0.654, 11.87, 12.222], [0.646, 5.098, 12.212], [-0.771, 2.806, 12.239], [0.763, 9.586, 12.236], [-2.087, 5.067, 12.285], [-0.734, 7.335, 12.281], [-3.447, 7.332, 12.286], [2.08, 7.307, 12.287], [0.722, 2.111, 14.415], [-0.731, 8.892, 14.408], [2.075, 4.38, 14.432], [2.083, 8.865, 14.42], [3.491, 6.625, 14.433], [0.667, 6.622, 14.432], [-0.703, 4.356, 14.468], [0.696, 11.13, 14.464], [-2.088, 6.604, 14.514], [-3.502, 5.906, 16.641], [-2.087, 3.647, 16.617], [-0.694, 1.399, 16.64], [-0.706, 10.429, 16.619], [0.689, 8.182, 16.65], [2.08, 5.92, 16.628], [-2.086, 8.178, 16.626], [-0.681, 5.917, 16.65], [0.692, 3.653, 16.622], [-0.703, 11.979, 18.836], [0.691, 9.722, 18.824], [2.084, 7.463, 18.815], [-2.096, 9.726, 18.827], [-0.708, 7.467, 18.83], [0.687, 5.205, 18.834], [-3.475, 7.461, 18.818], [-2.08, 5.2, 18.825], [-0.693, 2.94, 18.824], [2.077, 4.486, 21.014], [-0.7, 9.016, 21.037], [0.716, 6.759, 21.012], [0.691, 2.234, 21.031], [-2.109, 6.748, 21.003], [-0.701, 4.488, 21.027], [3.471, 6.747, 21.021], [0.693, 11.259, 21.004], [2.087, 9.014, 21.033]]}}, {"contact_face": "(111)", "contact_strains_percent": [1.6, -4.7], "area_angstrom2": 84.8, "formula": "Cd41Rh84S47", "electron_barrier_eV": 0.09, "hole_barrier_eV": 2.08, "interface_energy_J_per_m2": 1.05, "rough_electron_barriers_at_the_semiconductors_upper_and_lower_faces_from_the_field_in_its_middle_eV": [0.22, -0.04], "depth_of_the_deepest_atom_whose_bonding_differs_from_the_bulks_angstrom": 3.5, "k_mesh": [4, 2, 1], "largest_force_eV_per_angstrom": 0.099, "relaxation_settled": true, "thickest_mixed_layer_angstrom": 0.0, "contact_atoms": 84, "contact_atoms_over_3.6_angstrom_from_the_semiconductors": 56, "structure_from_the_learned_potential": {"lattice_angstrom": [[0.0, 6.778, 0.0], [-12.511, 0.0, 0.0], [-2.743, -2.313, 39.159]], "species": ["Rh", "Rh", "Rh", "Rh", "Rh", "Rh", "Rh", "Rh", "Rh", "Rh", "Rh", "Rh", "Rh", "Rh", "Rh", "Rh", "Rh", "Rh", "Rh", "Rh", "Rh", "Rh", "Rh", "Rh", "Rh", "Rh", "Rh", "Rh", "S", "S", "S", "S", "S", "Cd", "Cd", "Cd", "Cd", "Cd", "Cd", "S", "S", "S", "S", "S", "S", "Cd", "Cd", "Cd", "S", "Cd", "Cd", "Cd", "S", "S", "Cd", "S", "Cd", "S", "Cd", "S", "Cd", "S", "Cd", "S", "Cd", "S", "Cd", "S", "Cd", "S", "Cd", "S", "Cd", "S", "Cd", "S", "Cd", "S", "Cd", "S", "Cd", "S", "Cd", "S", "Cd", "S", "Cd", "S", "Cd", "S", "Cd", "S", "Cd", "S", "Cd", "S", "Cd", "S", "Cd", "S", "Cd", "S", "Cd", "S", "S", "Cd", "Cd", "S", "Cd", "Cd", "S", "S", "S", "S", "S", "S", "Rh", "Rh", "Rh", "Rh", "Rh", "Rh", "Rh", "Rh", "Rh", "Rh", "Rh", "Rh", "Rh", "Rh", "Rh", "Rh", "Rh", "Rh", "Rh", "Rh", "Rh", "Rh", "Rh", "Rh", "Rh", "Rh", "Rh", "Rh", "Rh", "Rh", "Rh", "Rh", "Rh", "Rh", "Rh", "Rh", "Rh", "Rh", "Rh", "Rh", "Rh", "Rh", "Rh", "Rh", "Rh", "Rh", "Rh", "Rh", "Rh", "Rh", "Rh", "Rh", "Rh", "Rh", "Rh", "Rh"], "cartesian_positions_angstrom": [[-10.006, 4.885, -18.063], [-1.073, 0.997, -18.049], [-4.64, 3.923, -18.061], [-1.911, 3.432, -18.053], [-3.767, 1.482, -18.036], [-8.205, 0.042, -18.023], [-2.876, 5.838, -18.032], [-0.16, 5.36, -18.03], [-10.899, 0.535, -18.023], [-7.326, 4.396, -18.01], [-6.423, 1.967, -18.004], [-9.124, 2.448, -18.0], [-5.525, 6.323, -17.984], [-11.783, 2.925, -18.013], [-3.391, 2.997, -15.979], [-6.068, 3.466, -15.894], [-12.351, 0.061, -15.863], [-9.691, 6.408, -15.859], [-8.871, 3.947, -15.866], [-11.485, 4.399, -15.868], [-1.632, 4.925, -15.852], [-2.578, 0.59, -15.818], [-7.041, 5.861, -15.773], [-7.859, 1.559, -15.761], [-0.803, 2.442, -15.764], [-5.224, 1.064, -15.676], [-4.32, 5.353, -15.416], [-10.588, 1.996, -14.837], [-2.622, 5.987, -14.022], [-10.228, 4.084, -14.022], [-5.729, 6.424, -13.971], [-8.958, 0.701, -13.963], [-12.484, 1.211, -13.896], [-4.511, 2.928, -13.584], [-7.415, 3.662, -13.586], [-0.618, 4.003, -13.535], [-4.205, 6.549, -11.592], [-8.352, -0.037, -11.488], [-0.035, 0.105, -11.454], [-4.171, 3.992, -11.346], [-8.188, 4.198, -11.284], [-0.045, 4.316, -11.191], [-6.235, 0.725, -10.308], [-2.189, 0.748, -10.306], [-10.424, 0.83, -10.283], [-10.365, 3.37, -10.255], [-2.099, 3.281, -10.067], [-6.198, 3.25, -10.0], [-10.416, 4.201, -7.848], [-2.094, -0.038, -7.846], [-6.27, -0.04, -7.845], [-10.437, -0.019, -7.837], [-2.081, 4.19, -7.741], [-6.248, 4.191, -7.703], [-8.378, 3.359, -6.583], [-8.348, 0.805, -6.652], [-4.154, 3.33, -6.558], [-4.18, 0.787, -6.655], [-12.471, 3.367, -6.593], [-12.523, 0.81, -6.656], [-4.17, 0.003, -4.214], [-4.17, 4.226, -4.214], [-12.511, 0.003, -4.214], [-12.511, 4.226, -4.214], [-8.341, 0.003, -4.214], [-8.341, 4.226, -4.214], [-6.256, 3.392, -3.01], [-6.256, 0.837, -3.01], [-2.085, 3.392, -3.01], [-2.085, 0.837, -3.01], [-10.426, 3.392, -3.01], [-10.426, 0.837, -3.01], [-2.085, 0.003, -0.602], [-2.085, 4.226, -0.602], [-10.426, 0.003, -0.602], [-10.426, 4.226, -0.602], [-6.256, 0.003, -0.602], [-6.256, 4.226, -0.602], [-4.17, 3.392, 0.602], [-4.17, 0.837, 0.602], [-12.511, 3.392, 0.602], [-12.511, 0.837, 0.602], [-8.341, 3.392, 0.602], [-8.341, 0.837, 0.602], [-12.511, 0.003, 3.01], [-12.511, 4.226, 3.01], [-8.341, 0.003, 3.01], [-8.341, 4.226, 3.01], [-4.17, 0.003, 3.01], [-4.17, 4.226, 3.01], [-2.085, 3.392, 4.214], [-2.085, 0.837, 4.214], [-10.426, 3.392, 4.214], [-10.426, 0.837, 4.214], [-6.256, 3.392, 4.214], [-6.256, 0.837, 4.214], [-10.413, -0.049, 6.527], [-10.448, 4.199, 6.642], [-6.115, 0.006, 6.618], [-6.24, 4.213, 6.666], [-2.193, -0.024, 6.605], [-2.111, 4.174, 6.69], [-4.194, 3.159, 7.773], [-8.344, 0.825, 7.686], [-12.489, 0.777, 7.708], [-8.338, 3.365, 7.735], [-0.022, 3.316, 7.789], [-4.147, 0.692, 7.943], [-11.923, 0.19, 10.04], [-8.998, 0.605, 10.049], [-12.077, 3.986, 10.366], [-8.76, 3.768, 10.392], [-5.4, 2.946, 10.408], [-2.94, 4.893, 10.425], [-1.993, 1.421, 10.525], [-6.347, 6.371, 10.54], [-1.502, 3.439, 11.373], [-6.842, 4.351, 11.404], [-4.161, 3.887, 12.063], [-9.537, 4.874, 12.246], [-8.659, 2.424, 12.252], [-11.298, 2.923, 12.262], [-12.203, 5.339, 12.29], [-10.441, 0.504, 12.327], [-3.277, 1.449, 12.348], [-0.642, 1.036, 12.342], [-5.966, 1.966, 12.359], [-7.697, 6.759, 12.357], [-5.05, 6.323, 12.367], [-2.368, 5.801, 12.402], [-2.945, 2.986, 14.452], [-5.638, 3.47, 14.457], [-8.293, 3.944, 14.452], [-0.277, 2.494, 14.487], [-11.902, 0.055, 14.487], [-10.107, 1.996, 14.481], [-9.218, 6.345, 14.499], [-1.159, 4.887, 14.508], [-7.442, 1.52, 14.498], [-10.994, 4.417, 14.505], [-3.86, 5.373, 14.53], [-4.754, 1.037, 14.534], [-6.532, 5.855, 14.549], [-2.069, 0.549, 14.548], [-1.733, 2.043, 16.716], [-0.858, 6.381, 16.701], [-12.471, 3.961, 16.711], [-4.424, 2.513, 16.691], [-3.54, 0.086, 16.707], [-2.641, 4.437, 16.718], [-7.13, 2.995, 16.682], [-6.237, 0.57, 16.734], [-5.331, 4.92, 16.699], [-9.794, 3.477, 16.676], [-8.922, 1.053, 16.752], [-8.014, 5.411, 16.698], [-11.576, 1.542, 16.712], [-10.689, 5.884, 16.736], [-3.229, 1.566, 18.887], [-2.334, 5.923, 18.927], [-1.435, 3.504, 18.928], [-5.901, 2.063, 18.891], [-5.012, 6.407, 18.926], [-4.129, 3.994, 18.917], [-8.579, 2.548, 18.919], [-7.696, 0.12, 18.905], [-6.815, 4.475, 18.951], [-11.255, 3.025, 18.934], [-10.389, 0.599, 18.937], [-9.483, 4.959, 18.953], [-0.552, 1.069, 18.911], [-12.169, 5.44, 18.938]]}, "structure_relaxed_in_r2scan": {"lattice_angstrom": [[0.0, 6.778, 0.0], [-12.511, 0.0, 0.0], [-2.733, -2.325, 39.155]], "species": ["Rh", "Rh", "Rh", "Rh", "Rh", "Rh", "Rh", "Rh", "Rh", "Rh", "Rh", "Rh", "Rh", "Rh", "Rh", "Rh", "Rh", "Rh", "Rh", "Rh", "Rh", "Rh", "Rh", "Rh", "Rh", "Rh", "Rh", "Rh", "S", "S", "S", "S", "S", "Cd", "Cd", "Cd", "Cd", "Cd", "Cd", "S", "S", "S", "S", "S", "S", "Cd", "Cd", "Cd", "S", "Cd", "Cd", "Cd", "S", "S", "Cd", "S", "Cd", "S", "Cd", "S", "Cd", "S", "Cd", "S", "Cd", "S", "Cd", "S", "Cd", "S", "Cd", "S", "Cd", "S", "Cd", "S", "Cd", "S", "Cd", "S", "Cd", "S", "Cd", "S", "Cd", "S", "Cd", "S", "Cd", "S", "Cd", "S", "Cd", "S", "Cd", "S", "Cd", "S", "Cd", "S", "Cd", "S", "Cd", "S", "S", "Cd", "Cd", "S", "Cd", "Cd", "S", "S", "S", "S", "S", "S", "Rh", "Rh", "Rh", "Rh", "Rh", "Rh", "Rh", "Rh", "Rh", "Rh", "Rh", "Rh", "Rh", "Rh", "Rh", "Rh", "Rh", "Rh", "Rh", "Rh", "Rh", "Rh", "Rh", "Rh", "Rh", "Rh", "Rh", "Rh", "Rh", "Rh", "Rh", "Rh", "Rh", "Rh", "Rh", "Rh", "Rh", "Rh", "Rh", "Rh", "Rh", "Rh", "Rh", "Rh", "Rh", "Rh", "Rh", "Rh", "Rh", "Rh", "Rh", "Rh", "Rh", "Rh", "Rh", "Rh"], "cartesian_positions_angstrom": [[-9.997, 4.886, -18.063], [-1.062, 1.011, -18.062], [-4.643, 3.939, -18.013], [-1.925, 3.437, -18.02], [-3.755, 1.502, -18.049], [-8.216, 0.05, -18.051], [-2.863, 5.85, -18.06], [-0.164, 5.376, -18.042], [-10.88, 0.544, -18.054], [-7.312, 4.416, -18.004], [-6.428, 1.984, -18.03], [-9.115, 2.455, -18.033], [-5.516, 6.343, -18.026], [-11.766, 2.936, -18.034], [-3.381, 2.962, -15.939], [-6.109, 3.446, -15.871], [-12.328, 0.066, -15.887], [-9.677, 6.394, -15.81], [-8.851, 3.949, -15.856], [-11.495, 4.414, -15.863], [-1.602, 4.919, -15.827], [-2.581, 0.568, -15.859], [-7.036, 5.858, -15.787], [-7.878, 1.533, -15.804], [-0.824, 2.424, -15.735], [-5.224, 1.057, -15.715], [-4.316, 5.344, -15.454], [-10.61, 2.013, -14.756], [-2.641, 5.996, -14.048], [-10.206, 4.139, -14.051], [-5.701, 6.449, -14.0], [-8.938, 0.741, -13.963], [-12.503, 1.169, -13.899], [-4.537, 2.992, -13.595], [-7.412, 3.621, -13.57], [-0.606, 3.986, -13.54], [-4.203, 6.564, -11.653], [-8.346, -0.038, -11.5], [-0.044, 0.121, -11.457], [-4.178, 4.01, -11.316], [-8.19, 4.195, -11.26], [-0.058, 4.327, -11.18], [-6.234, 0.732, -10.301], [-2.199, 0.759, -10.293], [-10.423, 0.825, -10.273], [-10.379, 3.363, -10.304], [-2.109, 3.286, -10.078], [-6.197, 3.254, -10.004], [-10.42, 4.194, -7.86], [-2.096, -0.037, -7.864], [-6.27, -0.039, -7.867], [-10.436, -0.03, -7.855], [-2.082, 4.192, -7.73], [-6.251, 4.195, -7.688], [-8.384, 3.353, -6.598], [-8.35, 0.802, -6.644], [-4.155, 3.323, -6.567], [-4.182, 0.786, -6.644], [-12.469, 3.362, -6.608], [-12.522, 0.806, -6.648], [-4.17, 0.003, -4.214], [-4.17, 4.226, -4.214], [-12.511, 0.003, -4.214], [-12.511, 4.226, -4.214], [-8.341, 0.003, -4.214], [-8.341, 4.226, -4.214], [-6.256, 3.392, -3.01], [-6.256, 0.837, -3.01], [-2.085, 3.392, -3.01], [-2.085, 0.837, -3.01], [-10.426, 3.392, -3.01], [-10.426, 0.837, -3.01], [-2.085, 0.003, -0.602], [-2.085, 4.226, -0.602], [-10.426, 0.003, -0.602], [-10.426, 4.226, -0.602], [-6.256, 0.003, -0.602], [-6.256, 4.226, -0.602], [-4.17, 3.392, 0.602], [-4.17, 0.837, 0.602], [-12.511, 3.392, 0.602], [-12.511, 0.837, 0.602], [-8.341, 3.392, 0.602], [-8.341, 0.837, 0.602], [-12.511, 0.003, 3.01], [-12.511, 4.226, 3.01], [-8.341, 0.003, 3.01], [-8.341, 4.226, 3.01], [-4.17, 0.003, 3.01], [-4.17, 4.226, 3.01], [-2.085, 3.392, 4.214], [-2.085, 0.837, 4.214], [-10.426, 3.392, 4.214], [-10.426, 0.837, 4.214], [-6.256, 3.392, 4.214], [-6.256, 0.837, 4.214], [-10.413, -0.038, 6.547], [-10.463, 4.212, 6.622], [-6.123, 0.013, 6.652], [-6.234, 4.223, 6.645], [-2.19, -0.029, 6.632], [-2.116, 4.178, 6.667], [-4.196, 3.184, 7.803], [-8.344, 0.849, 7.67], [-12.494, 0.789, 7.692], [-8.343, 3.394, 7.733], [-0.032, 3.331, 7.813], [-4.141, 0.71, 7.935], [-11.893, 0.227, 10.039], [-9.011, 0.644, 10.054], [-12.065, 3.968, 10.391], [-8.787, 3.773, 10.374], [-5.408, 2.954, 10.419], [-2.947, 4.86, 10.428], [-2.006, 1.398, 10.544], [-6.348, 6.413, 10.525], [-1.504, 3.434, 11.362], [-6.861, 4.38, 11.345], [-4.19, 3.914, 12.068], [-9.522, 4.886, 12.253], [-8.648, 2.448, 12.247], [-11.295, 2.935, 12.305], [-12.202, 5.354, 12.268], [-10.453, 0.514, 12.326], [-3.296, 1.474, 12.372], [-0.648, 1.026, 12.332], [-5.962, 1.969, 12.371], [-7.705, 6.772, 12.329], [-5.061, 6.321, 12.361], [-2.382, 5.833, 12.357], [-2.95, 2.974, 14.491], [-5.657, 3.453, 14.491], [-8.309, 3.933, 14.499], [-0.277, 2.485, 14.516], [-11.914, 0.038, 14.482], [-10.102, 1.979, 14.496], [-9.225, 6.334, 14.486], [-1.185, 4.876, 14.504], [-7.44, 1.503, 14.497], [-10.997, 4.404, 14.527], [-3.865, 5.368, 14.523], [-4.761, 1.023, 14.545], [-6.54, 5.838, 14.542], [-2.085, 0.547, 14.553], [-1.738, 2.034, 16.73], [-0.861, 6.373, 16.694], [-12.472, 3.955, 16.709], [-4.426, 2.502, 16.708], [-3.544, 0.077, 16.719], [-2.632, 4.432, 16.711], [-7.118, 2.979, 16.699], [-6.235, 0.56, 16.726], [-5.323, 4.915, 16.698], [-9.795, 3.462, 16.71], [-8.904, 1.048, 16.739], [-8.02, 5.409, 16.718], [-11.577, 1.531, 16.709], [-10.691, 5.883, 16.713], [-3.219, 1.564, 18.91], [-2.319, 5.924, 18.918], [-1.427, 3.501, 18.931], [-5.892, 2.05, 18.904], [-4.996, 6.411, 18.928], [-4.11, 3.99, 18.901], [-8.567, 2.537, 18.926], [-7.677, 0.118, 18.907], [-6.787, 4.476, 18.91], [-11.251, 3.021, 18.929], [-10.366, 0.599, 18.922], [-9.469, 4.959, 18.934], [-0.538, 1.07, 18.892], [-12.157, 5.442, 18.915]]}}], "notes_on_the_results": {"notes": ["in cell 2 the two interfaces together are rich in the semiconductor's anions, as the search could choose among a face's endings and add atoms; a real contact with fewer to draw on could have another barrier", "at electron barriers under 0.18 eV the Fermi level is inside r²SCAN's own conduction band, whose electrons may hold the barrier up", "the search could add or remove atoms at the chemical potentials given, as if from a reservoir, and the interface energy includes what that gained; had the two crystals been their only source, with pure elements left over, the same cells would give 1.38 J/m², or less if those elements reacted in turn", "the calculated gap is 0.2 to 0.4 eV narrower than the measured one"]}, "run_times": ["structure search with the learned potential PET-MAD, 3 runs (111 to 172 atoms): 686 to 1,245 s each on 16 vCPUs (AMD EPYC).", "r²SCAN relaxation in our DFT code, 2 runs (113 to 172 atoms): 135 to 314 s each on 16 vCPUs (AMD EPYC).", "r²SCAN single point in our DFT code (113 atoms): 680 s on 16 vCPUs (AMD EPYC).", "r²SCAN single point in our DFT code (172 atoms): 302 s on 16 vCPUs (AMD EPYC)."]}